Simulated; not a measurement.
{"formula": "Y0.1Sc0.9VO4", "space_group": "I4_1/a", "property": "random alloy", "of": {"alloy": "Y1-xScxVO4", "x": 0.9}, "method": {"name": "r²SCAN on a special quasirandom cell of 120 atoms, at 0 K and without the entropy of mixing; the gap is HSE06's without spin–orbit coupling, self-consistent on one k-point, plus what a dense mesh adds in the end members, and with degenerate band edges averaged", "program": "The DFT code, and icet 4.0 for the arrangement", "known_error": "In our tests on 25 oxides of early transition metals to which it gave 2 to 4 eV, HSE06 missed the measured gap, mostly an edge of absorption, by 0.4 eV on average, and was usually too wide."}, "notes": ["A point with no name holds a band edge of an end member, and in the alloy may lie on a valley's slope.", "In our tests two codes' mixing energies differed by up to 1.3 meV per atom, which here would be 0.09 eV in the interaction parameter.", "The cell holds only 2 Y atoms, so it is a rough stand-in for a random alloy, above all for the bowing.", "The distances are means over each shared site's 8 nearest atoms.", "The formation energy is relative to hcp Sc (ferromagnetic in r²SCAN, unlike the real metal; the moments lower that metal by about 40 meV per Sc atom), hcp Y (ferromagnetic in r²SCAN, unlike the real metal; the moments lower that metal by about 40 meV per Y atom), bcc V and O₂ molecules.", "Coordinates of k are in the reciprocal axes of the conventional cell."], "values": {"band_gap_eV": 3.99, "band_gap_with_spin_orbit_eV": 3.99, "gap_type": "direct", "valence_top_at": "Γ", "conduction_bottom_at": "Γ", "gaps_to_the_conduction_edge_at_other_points_eV": {"near k = (0.55, 0.38, 0)": 4.07, "near k = (0.01, 0.27, 1)": 4.25}, "bowing_at_this_x_eV": 0.3, "end_members_gaps_in_this_structure_eV": {"YVO4": 4.4, "ScVO4": 3.98}, "mixing_energy_meV_per_atom": 3.5, "interaction_parameter_eV_per_shared_site": 0.235, "formation_energy_eV_per_atom": -3.126, "density_g_per_cm3": 4.31, "volume_Å3_per_atom": 10.55, "volume_above_vegards_law_percent": 0.0, "mean_nearest_neighbour_distances_Å": {"Y–O": 2.33, "Sc–O": 2.23}}, "structure": {"origin_choice": 2, "cell": {"a": 4.868, "c": 10.684}, "sites": [[{"Y": 0.1, "Sc": 0.9}, "4a", 0, 0.25, 0.125], ["V", "4b", 0, 0.25, 0.625], ["O", "16f", 0.1601, 0.0102, 0.2931]], "relaxed_in": "r²SCAN", "starting_structure": "one between the relaxed YVO4 and ScVO4, both begun in the structure of YVO4, which is a calculated one from the Materials Project"}, "ground_state": {"method": "r²SCAN", "program": "dft", "energy_above_hull_meV_per_atom": 27}, "notes_on_the_results": {"notes": ["Among measured and predicted phases the hull is of ScVO4 (I4_1/amd) and YVO4 (I4_1/amd), and lies 23 meV per atom below the end members in this structure, from which the mixing energy is taken.", "The structure is the supercell's average, in YVO4's symmetry, and the atoms lie up to 0.12 Å from its sites. A learned potential took the relaxation's first steps, and DFT finished it."]}, "run_times": {"this_property": ["r²SCAN single point, 2 runs (12 atoms): 14 s (75 k-points, spin-polarised) and 16 s (256 k-points) on 4 vCPUs.", "r²SCAN relaxation (12 atoms, 75 k-points, 6 steps): 10 s on 4 vCPUs (AMD EPYC).", "r²SCAN single point with band energies, 2 runs (12 atoms, 75 k-points): 7 s (bands at 3 k-points) and 11 s (bands at 80 k-points) on 4 vCPUs (Intel Xeon 6975P-C).", "The learned potential PET-OMat, first guess at the structure, which DFT may not use (12 atoms): 9 s on 4 vCPUs (AMD EPYC).", "r²SCAN single point, 4 runs (12 atoms): from 4 s (75 k-points, spin-polarised) to 5 s (288 k-points) on 4 vCPUs (AMD EPYC), summing to 17 s.", "r²SCAN relaxation (12 atoms, 75 k-points, 6 steps): 6 s on 4 vCPUs (AMD EPYC).", "r²SCAN relaxation (120 atoms, 2×2×2 k-mesh, 4 steps): 53 s on 16 vCPUs (AMD EPYC).", "r²SCAN single point with band energies, 4 runs (12 atoms): from 3 s (75 k-points, bands at 3 k-points) to 6 s (75 k-points, bands at 80 k-points) on 4 vCPUs (AMD EPYC), summing to 15 s.", "r²SCAN single point with band energies (120 atoms, 1 k-point, bands at 9 k-points): 49 s on 16 vCPUs (AMD EPYC).", "The learned potential PET-MAD, relaxations of the shaken end members, with the choice of their supercell (120 atoms): 67 s on 4 vCPUs (AMD EPYC).", "HSE06 single point with band energies, 4 runs (12 atoms, bands at 3 k-points): from 11 s (32 k-points) to 16 s (10 k-points) on 16 vCPUs (AMD EPYC), summing to 54 s.", "icet and the learned potential PET-MAD, search for a special quasirandom structure, and its relaxation to start DFT from (120 atoms): 49 s on 4 vCPUs (AMD EPYC).", "r²SCAN+SOC single point with band energies, 2 runs (12 atoms, 10 k-points, bands at 3 k-points): 5 s each on 4 vCPUs (AMD EPYC).", "HSE06 single point with unfolded bands (120 atoms, 1 k-point, bands at 3 k-points): 23 min on 16 vCPUs (AMD EPYC).", "Together these used 7.1 vCPU-hours.", "Its runs, timed or not, include those on its pure end members."]}}